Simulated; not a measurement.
{"material": "β-Al₀.₇₅Ga₁.₂₅O₃/β-Al₀.₅In₀.₂₅Ga₁.₂₅O₃ on β-Ga₂O₃(010)", "family": "junctions of β-Ga₂O₃'s alloys", "design": {"substrate": "beta-Ga2O3", "face": "010", "first": "beta-Al0.75Ga1.25O3", "second": "beta-Al0.5In0.25Ga1.25O3"}, "junction": "β-Al₀.₇₅Ga₁.₂₅O₃/β-Al₀.₅In₀.₂₅Ga₁.₂₅O₃ on β-Ga₂O₃(010)", "structure": "β-gallia", "substrate": "β-Ga₂O₃", "face": "(010)", "method": {"program": "dft", "version": "0.2.0 for most permittivities and relaxations of superlattices", "settings": "PAW at 520 eV. Each layer is relaxed in r²SCAN as a strained bulk crystal. Its band edges are those of a dielectric-dependent hybrid, which is PBE0 with its share of exact exchange set once to the inverse of the layer's electronic permittivity in r²SCAN. r²SCAN adds the shifts from a finer k-mesh and from spin–orbit coupling. The potentials at the atoms of an r²SCAN superlattice line up the two layers, whose middles are held while the interfaces relax, and the barriers are the mean of its two interfaces'."}, "check_against_measurements": {"summary": "The barrier for electrons was compared with 10 measured junctions of β-(Al,Ga)₂O₃ on β-Ga₂O₃ (Bhuiyan et al., 2020, 2021 and 2023; Wakabayashi et al., 2018), each a valence offset from photoemission plus measured gaps, with up to 52% Al, which was rounded to eighths. Its mean error was 0.07 eV in a value and 0.12 eV in a change between two junctions, but nine of the ten come from one laboratory and are uncertain by 0.15 to 0.2 eV, and four are on (100), which isn't offered here since its calculated value depends by up to 0.2 eV on where the alloy's cell is cut. The barrier for holes, on which the type of alignment rests, failed its check, and the face's effect, alloys with In or more Al, other substrates and the gaps are unchecked.", "properties": {"barrier for electrons": {"bar": "met", "least_change_taken_as_resolved": "0.2 eV"}}, "failed": {"barrier for holes": "an error in a change of 0.133 eV, against a bar of 0.06 and 0.125 for predicting no change"}}, "warnings": "An alloy is one small ordered cell, the interfaces are undoped, and the atoms don't vibrate. Whether a layer could be grown, or would relax its strain, separate or take another structure, is untested.", "definitions": "The barrier for electrons is the second layer's conduction edge less the first's, and that for holes is the first's valence edge less the second's. Of the four methods, the last is the result, and the only one that the check against measurements speaks of. The substrate only sets the lattice in the plane. Strain is positive under tension, against a lattice that in an alloy is interpolated linearly between calculated ones.", "barriers_from_the_first_layer_into_the_second_eV": {"r²SCAN": {"electrons": -0.492, "holes": 0.039}, "HSE06": {"electrons": -0.501, "holes": 0.004}, "dielectric-dependent hybrid": {"electrons": -0.543, "holes": -0.068}, "that hybrid with spin–orbit coupling": {"electrons": -0.542, "holes": -0.067}}, "calculated_alignment": "between straddling and staggered, as one barrier is under 0.1 eV", "layers": [{"material": "β-Al₀.₇₅Ga₁.₂₅O₃", "is_an_ordered_model_of_an_alloy": true, "strains_along_the_cell_vectors_in_the_plane_percent": [1.24, 1.39], "principal_strains_in_the_plane_percent": [1.22, 1.45], "strain_along_the_growth_percent": -1.25, "mean_bonds_A": {"Al–O": 1.943, "Ga–O": 1.996, "Ga–O in tetrahedra": 1.851}, "electronic_permittivity_r2scan": 3.47, "share_of_exact_exchange": 0.288, "orbitals_of_the_edges_r2scan": {"valence": {"O 2p": 0.985, "Ga 4p": 0.005}, "conduction": {"O 2s": 0.302, "O 2p": 0.054, "Al 3s": 0.13, "Ga 4s": 0.495, "Ga 4p": 0.018}}, "gap_eV": {"r²SCAN": 3.505, "HSE06": 4.651, "dielectric-dependent hybrid": 5.781, "that hybrid with spin–orbit coupling": 5.781}, "structure_before_relaxing_A": {"symbols": ["O", "O", "O", "O", "O", "O", "O", "O", "O", "O", "O", "O", "Al", "Al", "Al", "Ga", "Ga", "Ga", "Ga", "Ga"], "cell": [[5.809, 0.0, 0.0], [-2.925066, 11.899769, 0.0], [0.0, 0.0, 2.967325]], "positions": [[0.156354, 1.963462, 0.0], [2.764431, 2.05866, 0.0], [0.04208, 5.902285, 0.0], [2.841854, 5.997484, 0.0], [0.119503, 9.841109, 0.0], [2.72758, 9.936307, 0.0], [4.304387, 0.047599, 1.483662], [1.582036, 3.891225, 1.483662], [4.190113, 3.986423, 1.483662], [-1.306179, 7.913346, 1.483662], [1.301898, 8.008545, 1.483662], [-1.420453, 11.85217, 1.483662], [2.990452, 4.045922, 0.0], [-0.106518, 7.853848, 0.0], [1.356015, 1.903963, 1.483662], [1.527919, 9.995806, 1.483662], [4.354899, 1.070979, 0.0], [-1.470965, 10.82879, 0.0], [-0.008432, 4.878905, 1.483662], [2.892366, 7.020864, 1.483662]]}, "structure_after_relaxing_A": {"symbols": ["O", "O", "O", "O", "O", "O", "O", "O", "O", "O", "O", "O", "Al", "Al", "Al", "Ga", "Ga", "Ga", "Ga", "Ga"], "cell": [[5.809, 0.0, 0.0], [-2.925066, 11.899769, 0.0], [0.0, 0.0, 2.95376]], "positions": [[0.21836, 1.962715, 0.0], [2.754704, 2.111545, -0.0], [0.033759, 5.935364, -0.0], [2.833933, 5.91884, 0.0], [0.085036, 9.783703, 0.0], [2.744145, 9.946777, -0.0], [4.305986, 0.058262, 1.47688], [1.589529, 3.864084, 1.47688], [4.138182, 4.002829, 1.47688], [-1.268801, 7.844284, 1.47688], [1.271935, 7.977441, 1.47688], [-1.406892, 11.941722, 1.47688], [2.953981, 4.054633, -0.0], [-0.094406, 7.811038, 0.0], [1.396392, 1.922382, 1.47688], [1.501408, 10.006443, 1.47688], [4.375224, 1.144055, -0.0], [-1.46109, 10.853336, -0.0], [-0.026263, 4.848927, 1.47688], [2.89422, 7.009311, 1.47688]]}}, {"material": "β-Al₀.₅In₀.₂₅Ga₁.₂₅O₃", "is_an_ordered_model_of_an_alloy": true, "strains_along_the_cell_vectors_in_the_plane_percent": [-0.09, -0.57], "principal_strains_in_the_plane_percent": [-0.87, 0.04], "strain_along_the_growth_percent": 0.02, "mean_bonds_A": {"In–O": 2.13, "Ga–O": 1.994, "Al–O": 1.953, "Ga–O in tetrahedra": 1.843}, "electronic_permittivity_r2scan": 3.59, "share_of_exact_exchange": 0.279, "orbitals_of_the_edges_r2scan": {"valence": {"O 2p": 0.983, "Ga 3d": 0.01}, "conduction": {"O 2s": 0.295, "O 2p": 0.065, "In 5s": 0.134, "Ga 4s": 0.417, "Ga 4p": 0.007, "Al 3s": 0.076}}, "gap_eV": {"r²SCAN": 3.052, "HSE06": 4.154, "dielectric-dependent hybrid": 5.17, "that hybrid with spin–orbit coupling": 5.172}, "structure_before_relaxing_A": {"symbols": ["O", "O", "O", "O", "O", "O", "O", "O", "O", "O", "O", "O", "In", "Ga", "Al", "Al", "Ga", "Ga", "Ga", "Ga"], "cell": [[5.809, 0.0, 0.0], [-2.925066, 11.899769, 0.0], [0.0, 0.0, 3.061664]], "positions": [[0.156354, 1.963462, 0.0], [2.764431, 2.05866, 0.0], [0.04208, 5.902285, 0.0], [2.841854, 5.997484, 0.0], [0.119503, 9.841109, 0.0], [2.72758, 9.936307, 0.0], [4.304387, 0.047599, 1.530832], [1.582036, 3.891225, 1.530832], [4.190113, 3.986423, 1.530832], [-1.306179, 7.913346, 1.530832], [1.301898, 8.008545, 1.530832], [-1.420453, 11.85217, 1.530832], [2.990452, 4.045922, 0.0], [-0.106518, 7.853848, 0.0], [1.356015, 1.903963, 1.530832], [1.527919, 9.995806, 1.530832], [4.354899, 1.070979, 0.0], [-1.470965, 10.82879, 0.0], [-0.008432, 4.878905, 1.530832], [2.892366, 7.020864, 1.530832]]}, "structure_after_relaxing_A": {"symbols": ["O", "O", "O", "O", "O", "O", "O", "O", "O", "O", "O", "O", "In", "Ga", "Al", "Al", "Ga", "Ga", "Ga", "Ga"], "cell": [[5.809, 0.0, 0.0], [-2.925066, 11.899769, 0.0], [0.0, 0.0, 3.05456]], "positions": [[0.168385, 1.797324, 0.0], [2.676492, 1.885852, -0.0], [0.101921, 5.971237, 0.0], [2.877726, 6.171885, 0.0], [0.150433, 9.895926, 0.0], [2.669396, 9.965384, -0.0], [4.296772, -0.034279, 1.52728], [1.455451, 3.747541, 1.52728], [4.353559, 3.930125, 1.52728], [-1.253435, 7.993791, 1.52728], [1.32142, 8.135084, 1.52728], [-1.465268, 11.826203, 1.52728], [2.962208, 4.046652, -0.0], [-0.058073, 7.921743, 0.0], [1.294874, 1.770727, 1.52728], [1.508386, 10.041201, 1.52728], [4.322955, 0.992035, -0.0], [-1.496774, 10.805532, -0.0], [0.034747, 4.939457, 1.52728], [2.918167, 7.19427, 1.52728]]}}], "superlattice": {"thicknesses_A": {"β-Al₀.₅In₀.₂₅Ga₁.₂₅O₃": 10.7, "β-Al₀.₇₅Ga₁.₂₅O₃": 10.3}, "atoms_held": [2, 5, 9, 12, 16, 19, 22, 25, 29, 32, 36, 39, 44, 47, 50, 53, 58, 61, 64, 67, 71, 74, 78, 81, 85, 88, 93, 96, 100, 103, 107, 110, 113, 116, 121, 124, 127, 130, 135, 138], "structure_before_relaxing_A": {"symbols": ["O", "O", "O", "O", "O", "O", "O", "O", "O", "O", "O", "O", "O", "O", "O", "O", "O", "O", "O", "O", "O", "O", "O", "O", "O", "O", "O", "O", "O", "O", "O", "O", "O", "O", "O", "O", "O", "O", "O", "O", "O", "O", "In", "In", "In", "In", "Ga", "Ga", "Ga", "Al", "Al", "Al", "Al", "Al", "Al", "Al", "Ga", "Ga", "Ga", "Ga", "Ga", "Ga", "Ga", "Ga", "Ga", "Ga", "Ga", "Ga", "Ga", "Ga", "O", "O", "O", "O", "O", "O", "O", "O", "O", "O", "O", "O", "O", "O", "O", "O", "O", "O", "O", "O", "O", "O", "O", "O", "O", "O", "O", "O", "O", "O", "O", "O", "O", "O", "O", "O", "O", "O", "O", "O", "O", "O", "Al", "Al", "Al", "Al", "Al", "Al", "Al", "Al", "Al", "Al", "Al", "Ga", "Ga", "Ga", "Ga", "Ga", "Ga", "Ga", "Ga", "Ga", "Ga", "Ga", "Ga", "Ga", "Ga", "Ga", "Ga", "Ga"], "cell": [[5.809, 0.0, 0.0], [-2.925066, 11.899769, 0.0], [0.0, 0.0, 21.02912]], "positions": [[0.168385, 1.797324, 0.0], [0.168385, 1.797324, 3.05456], [0.168385, 1.797324, 6.10912], [0.168385, 1.797324, 9.16368], [2.676492, 1.885852, 3.05456], [2.676492, 1.885852, 6.10912], [2.676492, 1.885852, 9.16368], [0.101921, 5.971237, 0.0], [0.101921, 5.971237, 3.05456], [0.101921, 5.971237, 6.10912], [0.101921, 5.971237, 9.16368], [2.877726, 6.171885, 3.05456], [2.877726, 6.171885, 6.10912], [2.877726, 6.171885, 9.16368], [0.150433, 9.895926, 0.0], [0.150433, 9.895926, 3.05456], [0.150433, 9.895926, 6.10912], [0.150433, 9.895926, 9.16368], [2.669396, 9.965384, 3.05456], [2.669396, 9.965384, 6.10912], [2.669396, 9.965384, 9.16368], [1.371706, 11.86549, 1.52728], [1.371706, 11.86549, 4.58184], [1.371706, 11.86549, 7.6364], [1.455451, 3.747541, 1.52728], [1.455451, 3.747541, 4.58184], [1.455451, 3.747541, 7.6364], [1.455451, 3.747541, 10.69096], [4.353559, 3.930125, 1.52728], [4.353559, 3.930125, 4.58184], [4.353559, 3.930125, 7.6364], [-1.253435, 7.993791, 1.52728], [-1.253435, 7.993791, 4.58184], [-1.253435, 7.993791, 7.6364], [-1.253435, 7.993791, 10.69096], [1.32142, 8.135084, 1.52728], [1.32142, 8.135084, 4.58184], [1.32142, 8.135084, 7.6364], [-1.465268, 11.826203, 1.52728], [-1.465268, 11.826203, 4.58184], [-1.465268, 11.826203, 7.6364], [-1.465268, 11.826203, 10.69096], [2.962208, 4.046652, 0.0], [2.962208, 4.046652, 3.05456], [2.962208, 4.046652, 6.10912], [2.962208, 4.046652, 9.16368], [-0.058073, 7.921743, 3.05456], [-0.058073, 7.921743, 6.10912], [-0.058073, 7.921743, 9.16368], [1.294874, 1.770727, 1.52728], [1.294874, 1.770727, 4.58184], [1.294874, 1.770727, 7.6364], [1.508386, 10.041201, 1.52728], [1.508386, 10.041201, 4.58184], [1.508386, 10.041201, 7.6364], [1.508386, 10.041201, 10.69096], [4.322955, 0.992035, 0.0], [4.322955, 0.992035, 3.05456], [4.322955, 0.992035, 6.10912], [4.322955, 0.992035, 9.16368], [-1.496774, 10.805532, 3.05456], [-1.496774, 10.805532, 6.10912], [-1.496774, 10.805532, 9.16368], [0.034747, 4.939457, 1.52728], [0.034747, 4.939457, 4.58184], [0.034747, 4.939457, 7.6364], [2.918167, 7.19427, 1.52728], [2.918167, 7.19427, 4.58184], [2.918167, 7.19427, 7.6364], [2.918167, 7.19427, 10.69096], [0.21836, 1.962715, 12.16784], [0.21836, 1.962715, 15.1216], [0.21836, 1.962715, 18.07536], [2.754704, 2.111545, 12.16784], [2.754704, 2.111545, 15.1216], [2.754704, 2.111545, 18.07536], [2.754704, 2.111545, 0.0], [0.033759, 5.935364, 12.16784], [0.033759, 5.935364, 15.1216], [0.033759, 5.935364, 18.07536], [2.833933, 5.91884, 12.16784], [2.833933, 5.91884, 15.1216], [2.833933, 5.91884, 18.07536], [2.833933, 5.91884, 0.0], [0.085036, 9.783703, 12.16784], [0.085036, 9.783703, 15.1216], [0.085036, 9.783703, 18.07536], [2.744145, 9.946777, 12.16784], [2.744145, 9.946777, 15.1216], [2.744145, 9.946777, 18.07536], [2.744145, 9.946777, 0.0], [4.305986, 0.058262, 10.69096], [4.305986, 0.058262, 13.64472], [4.305986, 0.058262, 16.59848], [4.305986, 0.058262, 19.55224], [1.589529, 3.864084, 13.64472], [1.589529, 3.864084, 16.59848], [1.589529, 3.864084, 19.55224], [4.138182, 4.002829, 10.69096], [4.138182, 4.002829, 13.64472], [4.138182, 4.002829, 16.59848], [4.138182, 4.002829, 19.55224], [-1.268801, 7.844284, 13.64472], [-1.268801, 7.844284, 16.59848], [-1.268801, 7.844284, 19.55224], [1.271935, 7.977441, 10.69096], [1.271935, 7.977441, 13.64472], [1.271935, 7.977441, 16.59848], [1.271935, 7.977441, 19.55224], [1.518174, 0.041953, 13.64472], [1.518174, 0.041953, 16.59848], [1.518174, 0.041953, 19.55224], [2.953981, 4.054633, 12.16784], [2.953981, 4.054633, 15.1216], [2.953981, 4.054633, 18.07536], [-0.094406, 7.811038, 12.16784], [-0.094406, 7.811038, 15.1216], [-0.094406, 7.811038, 18.07536], [-0.094406, 7.811038, 0.0], [1.396392, 1.922382, 10.69096], [1.396392, 1.922382, 13.64472], [1.396392, 1.922382, 16.59848], [1.396392, 1.922382, 19.55224], [1.501408, 10.006443, 13.64472], [1.501408, 10.006443, 16.59848], [1.501408, 10.006443, 19.55224], [4.375224, 1.144055, 12.16784], [4.375224, 1.144055, 15.1216], [4.375224, 1.144055, 18.07536], [-1.46109, 10.853336, 12.16784], [-1.46109, 10.853336, 15.1216], [-1.46109, 10.853336, 18.07536], [-1.46109, 10.853336, 0.0], [-0.026263, 4.848927, 10.69096], [-0.026263, 4.848927, 13.64472], [-0.026263, 4.848927, 16.59848], [-0.026263, 4.848927, 19.55224], [2.89422, 7.009311, 13.64472], [2.89422, 7.009311, 16.59848], [2.89422, 7.009311, 19.55224]]}, "structure_after_relaxing_A": {"symbols": ["O", "O", "O", "O", "O", "O", "O", "O", "O", "O", "O", "O", "O", "O", "O", "O", "O", "O", "O", "O", "O", "O", "O", "O", "O", "O", "O", "O", "O", "O", "O", "O", "O", "O", "O", "O", "O", "O", "O", "O", "O", "O", "In", "In", "In", "In", "Ga", "Ga", "Ga", "Al", "Al", "Al", "Al", "Al", "Al", "Al", "Ga", "Ga", "Ga", "Ga", "Ga", "Ga", "Ga", "Ga", "Ga", "Ga", "Ga", "Ga", "Ga", "Ga", "O", "O", "O", "O", "O", "O", "O", "O", "O", "O", "O", "O", "O", "O", "O", "O", "O", "O", "O", "O", "O", "O", "O", "O", "O", "O", "O", "O", "O", "O", "O", "O", "O", "O", "O", "O", "O", "O", "O", "O", "O", "O", "Al", "Al", "Al", "Al", "Al", "Al", "Al", "Al", "Al", "Al", "Al", "Ga", "Ga", "Ga", "Ga", "Ga", "Ga", "Ga", "Ga", "Ga", "Ga", "Ga", "Ga", "Ga", "Ga", "Ga", "Ga", "Ga"], "cell": [[5.809, 0.0, 0.0], [-2.925066, 11.899769, 0.0], [0.0, 0.0, 21.02912]], "positions": [[0.177515, 1.870443, 0.032913], [0.165158, 1.810522, 3.067415], [0.168385, 1.797324, 6.10912], [0.169594, 1.856654, 9.160246], [2.676498, 1.898431, 3.066992], [2.676492, 1.885852, 6.10912], [2.689175, 1.913794, 9.160503], [0.059912, 5.975229, 0.01023], [0.103718, 5.968262, 3.060991], [0.101921, 5.971237, 6.10912], [0.060461, 5.916109, 9.179354], [2.886542, 6.183031, 3.058817], [2.877726, 6.171885, 6.10912], [2.855306, 6.164466, 9.131343], [0.112101, 9.822596, 0.065898], [0.145156, 9.890455, 3.056407], [0.150433, 9.895926, 6.10912], [0.137971, 9.874007, 9.172841], [2.669994, 9.949833, 3.066833], [2.669396, 9.965384, 6.10912], [2.667352, 9.967053, 9.142511], [1.366725, 11.864884, 1.549349], [1.371706, 11.86549, 4.58184], [1.368944, 11.864051, 7.63598], [1.47249, 3.767094, 1.529501], [1.455451, 3.747541, 4.58184], [1.472756, 3.752528, 7.65057], [1.528952, 3.806633, 10.798559], [4.36855, 3.914597, 1.516305], [4.353559, 3.930125, 4.58184], [4.347335, 3.920197, 7.656751], [-1.22087, 7.954345, 1.484929], [-1.253435, 7.993791, 4.58184], [-1.252053, 7.988284, 7.64377], [-1.263644, 7.908733, 10.733848], [1.295435, 8.109631, 1.50327], [1.32142, 8.135084, 4.58184], [1.311237, 8.130131, 7.639312], [-1.461609, 11.855783, 1.554688], [-1.465268, 11.826203, 4.58184], [-1.466712, 11.8404, 7.632659], [-1.438245, 11.882809, 10.652446], [2.991827, 4.069047, -0.027986], [2.971192, 4.064222, 3.046402], [2.962208, 4.046652, 6.10912], [2.988448, 4.06671, 9.219557], [-0.065292, 7.907754, 3.043953], [-0.058073, 7.921743, 6.10912], [-0.081644, 7.875966, 9.189185], [1.308195, 1.806934, 1.556733], [1.294874, 1.770727, 4.58184], [1.304283, 1.793569, 7.628657], [1.484835, 10.024604, 1.566612], [1.508386, 10.041201, 4.58184], [1.50297, 10.031943, 7.628225], [1.489317, 10.01784, 10.639819], [4.343823, 1.035927, 0.059289], [4.321112, 1.005502, 3.068533], [4.322955, 0.992035, 6.10912], [4.337747, 1.006902, 9.147231], [-1.502702, 10.806564, 3.060959], [-1.496774, 10.805532, 6.10912], [-1.498402, 10.814861, 9.152618], [0.04282, 4.944687, 1.530282], [0.034747, 4.939457, 4.58184], [0.037957, 4.923896, 7.630936], [2.92287, 7.220558, 1.541222], [2.918167, 7.19427, 4.58184], [2.913399, 7.201252, 7.62743], [2.89858, 7.103352, 10.702357], [0.209838, 1.884811, 12.157904], [0.21836, 1.962715, 15.1216], [0.219406, 1.904261, 18.071129], [2.749621, 2.075089, 12.171544], [2.754704, 2.111545, 15.1216], [2.746573, 2.089182, 18.073272], [2.687118, 1.921182, 0.038318], [0.062049, 5.988914, 12.179125], [0.033759, 5.935364, 15.1216], [0.060566, 5.984991, 18.047611], [2.832386, 5.932793, 12.136065], [2.833933, 5.91884, 15.1216], [2.839814, 5.942538, 18.104832], [2.852033, 6.151182, 0.064744], [0.105075, 9.807701, 12.127686], [0.085036, 9.783703, 15.1216], [0.090337, 9.792411, 18.066521], [2.701095, 9.960169, 12.088674], [2.744145, 9.946777, 15.1216], [2.74192, 9.926312, 18.090355], [2.698377, 9.951732, 0.108916], [4.293922, -0.021297, 10.67092], [4.302167, 0.051139, 13.647757], [4.305986, 0.058262, 16.59848], [4.294687, 0.033628, 19.556282], [1.584275, 3.859509, 13.645976], [1.589529, 3.864084, 16.59848], [1.528927, 3.821894, 19.433756], [4.24169, 3.971189, 10.889065], [4.138355, 4.019194, 13.676139], [4.138182, 4.002829, 16.59848], [4.254839, 3.976889, 19.350386], [-1.271669, 7.860057, 13.647246], [-1.268801, 7.844284, 16.59848], [-1.235945, 7.902513, 19.553459], [1.301447, 8.076801, 10.714196], [1.279354, 7.990065, 13.645807], [1.271935, 7.977441, 16.59848], [1.274006, 8.021387, 19.559774], [1.510827, 0.012138, 13.628353], [1.518174, 0.041953, 16.59848], [1.484889, -0.02155, 19.575618], [2.948155, 4.031804, 12.228927], [2.953981, 4.054633, 15.1216], [2.94851, 4.0453, 18.022399], [-0.072964, 7.861853, 12.186569], [-0.094406, 7.811038, 15.1216], [-0.082187, 7.848848, 18.060181], [-0.058919, 7.880697, 0.004628], [1.344377, 1.840236, 10.659207], [1.387562, 1.889019, 13.630856], [1.396392, 1.922382, 16.59848], [1.349409, 1.847272, 19.565742], [1.510749, 10.017678, 13.624579], [1.501408, 10.006443, 16.59848], [1.510997, 10.021402, 19.589644], [4.356459, 1.094187, 12.137175], [4.375224, 1.144055, 15.1216], [4.362544, 1.132803, 18.084216], [-1.479123, 10.821684, 12.143381], [-1.46109, 10.853336, 15.1216], [-1.466079, 10.840577, 18.070283], [-1.481463, 10.814893, 0.048822], [0.005551, 4.888315, 10.719767], [-0.02621, 4.863414, 13.636382], [-0.026263, 4.848927, 16.59848], [0.009998, 4.912135, 19.51978], [2.897456, 7.006574, 13.636744], [2.89422, 7.009311, 16.59848], [2.916786, 7.10881, 19.538414]]}}, "run_times": ["r²SCAN relaxation of a strained layer in the DFT code, 2 runs (20 atoms): 41 to 96 s each on 16 vCPUs (AMD EPYC, Intel Xeon).", "r²SCAN bands and permittivity of a strained layer in the DFT code, 2 runs (20 atoms): 255 to 376 s each on 16 vCPUs (AMD EPYC).", "r²SCAN, HSE06, dielectric-dependent hybrid and spin–orbit levels of a strained layer in the DFT code, 2 runs (20 atoms): 109 to 111 s each on 16 vCPUs (AMD EPYC, Intel Xeon).", "r²SCAN relaxation of the superlattice (140 atoms): 300 s on 16 vCPUs (AMD EPYC)."]}